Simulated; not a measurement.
{"formula": "Ca3GeO", "space_group": "Pnma", "property": "surface energy and band edges", "of": {"face": "(0 0 1)", "termination": "2 Ca, with Ca at 1.31 Å beneath it as cut"}, "method": {"name": "r²SCAN on a slab, with HSE06 for the band edges that are marked so", "program": "dft", "known_error": "In our tests on ten faces, ionisation energies were on average 0.4 eV off in HSE06 and 0.8 in r²SCAN, and up to 1.1 and 1.7 too low (MgO), and seven faces' affinities 0.3 and 0.4 eV off on average, and up to 0.9 and 1.2; the surface energy is untested."}, "notes": ["The band edges are the crystal's own, and leave out the face's states in the gap.", "The cut parts a slightly buckled plane of atoms, and a face that ends in the whole plane can have very different values.", "The cut breaks 9.6 Ca–Ge (3.09 to 3.28 Å) and 6.4 Ca–O (2.37 Å) bonds per nm², besides 9.6 Ca–Ge (3.58 Å) contacts, for the two new faces together.", "The slab is bare and stoichiometric. A learned potential (PET-OMat) chose its cut and starting positions, from which r²SCAN relaxed it, with its middle held. A reconstruction may have been missed."], "caution": "Some of these results are doubtful; see the notes after them.", "values": {"surface_energy_J_per_m2": 0.85, "ionisation_energy_eV": 1.77, "electron_affinity_eV": 1.34, "ionisation_energy_hse06_eV": 1.84, "electron_affinity_hse06_eV": 1.17, "gap_at_face_eV": 0.14, "empty_surface_states_below_conduction_bottom_eV": 0.28, "tensile_surface_stress_averaged_over_directions_N_per_m": 0.7, "outer_atoms_move_out_from_slab_middle_A": {"Ca": -0.35}}, "structure": {"cell": {"a": 6.649, "b": 9.413, "c": 6.669}, "sites": [["Ca", "4c", 0.002, 0.25, 0.0384], ["Ca", "8d", 0.2353, 0.0195, 0.7352], ["Ge", "4c", 0.4934, 0.25, -0.0011], ["O", "4a", 0, 0, 0]], "relaxed_in": "r²SCAN", "starting_structure": "a measured one from the Crystallography Open Database", "slab": {"atoms": 60, "thickness_A": 20.0, "surface_cell": {"a": 6.65, "b": 9.41, "gamma": 90.0}}}, "ground_state": {"method": "r²SCAN", "program": "dft", "energy_above_hull_meV_per_atom": 0, "magnetic_order": "none"}, "notes_on_the_results": {"notes": ["The ionisation energy lies outside the usual range, so it may be wrong.", "The surface stress isn't converged with thickness: a thinner slab gives 0.4 N/m.", "The remaining notes are on the crystal's structure and ground state.", "In r²SCAN, a gap as narrow as this crystal's is often half the real one, or less."]}, "run_times": {"this_property": ["The learned potential PET-OMat, screening and relaxations of candidate slabs, 4 runs (at most 128 atoms): from 58 s (1 face) to 6.6 min (12 faces) on 16 vCPUs, summing to 11 min.", "r²SCAN relaxation in a fixed cell, 6 runs (cell with vacuum): from 4.1 min (40 atoms, 12 k-points, 7 steps) to 22 min (120 atoms, 6 k-points, 6 steps) on 16 vCPUs (AMD EPYC), summing to 57 min.", "r²SCAN single point, 10 runs: from 28 s (20 atoms, 567 k-points) to 7.9 min (60 atoms, 81 k-points, cell with vacuum) on 16 vCPUs (AMD EPYC), summing to 25 min.", "r²SCAN single point, 6 runs: from 26 s (20 atoms, 90 k-points) to 90 s (40 atoms, 6 k-points, cell with vacuum) on 4 vCPUs (AMD EPYC), summing to 5.4 min.", "r²SCAN single point with band energies, 3 runs (bands at 14 k-points, cell with vacuum): from 3.9 min (60 atoms, 15 k-points) to 13 min (120 atoms, 9 k-points) on 16 vCPUs (AMD EPYC), summing to 22 min.", "r²SCAN single point with band energies, 2 runs (20 atoms, bands at 1 k-point): 12 s (32 k-points) and 13 s (54 k-points) on 4 vCPUs (AMD EPYC).", "HSE06 single point, 3 runs: from 2.0 min (20 atoms, 32 k-points) to 12 min (40 atoms, 6 k-points, cell with vacuum) on 16 vCPUs (AMD EPYC), summing to 25 min.", "HSE06 single point (80 atoms, 4 k-points, cell with vacuum): 51 min on 32 vCPUs (AMD EPYC).", "Together these used 65 vCPU-hours.", "These runs were for 4 cuts of its faces together."]}}